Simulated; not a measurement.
{"material": "amorphous Ge₃₂Sb₃₂Se₃₆", "nominal_atomic_percent": {"Ge": 32.0, "Sb": 32.0, "Se": 36.0}, "how_its_cells_were_made": "A learned potential (a NEP) cooled 6 melts of about 100 atoms (starting temperature 1200 K) at 0.7 K/ps, under 0.3 GPa, and another, PET-MAD, annealed them. VASP, in r²SCAN+rVV10 without spin, then relaxed each glass's atoms and volume at 0 K. The melts were cooled under a load, which was chosen to bring six trial glasses near their measured densities. So fast a quench leaves more disorder than a real glass has, and the composition may really crystallise or unmix.", "cell": "Number 3 of 6. One cell's values scatter about the glass's.", "atoms_in_the_cell": {"Ge": 32, "Sb": 32, "Se": 36}, "structure": {"method": "A learned potential's quench, last relaxed in r²SCAN+rVV10 by our DFT code.", "cubic_cell_side_angstrom": 14.12, "positions_angstrom": {"Ge": [[10.35, 4.1, 3.72], [4.51, 9.75, 1.92], [11.06, 0.35, 8.54], [1.03, 13.62, 11.2], [5.38, 13.52, 9.17], [7.82, 7.39, 6.31], [3.43, 8.14, 0.47], [6.45, 4.02, 9.05], [6.6, 13.81, 13.09], [2.41, 6.5, 1.91], [9.24, 7.91, 0.88], [10.56, 4.53, 7.97], [7.88, 4.79, 10.93], [6.22, 8.08, 9.47], [1.06, 13.86, 5.44], [0.01, 8.85, 8.12], [7.47, 1.46, 3.27], [0.73, 0.69, 13.39], [11.22, 9.33, 5.86], [0.47, 11.3, 5.41], [2.58, 9.85, 5.23], [3.3, 12.48, 8.31], [10.17, 9.97, 11.66], [12.36, 6.01, 1.16], [11.41, 2.47, 2.15], [3.83, 3.06, 2.92], [12.57, 12.48, 13.29], [7.25, 12.44, 1.02], [1.84, 11.51, 0.36], [6.38, 12.22, 11.06], [7.08, 3.68, 6.6], [8.88, 5.29, 0.51]], "Sb": [[4.61, 5.96, 9.05], [2.2, 2.81, 8.7], [1.14, 0.15, 8.46], [6.16, 5.67, 4.93], [3.25, 5.78, 11.55], [13.99, 0.66, 2.23], [13.22, 4.53, 7.8], [9.65, 2.9, 6.09], [6.82, 4.05, 13.3], [8.6, 1.3, 8.85], [10.3, 3.63, 10.49], [3.49, 5.88, 6.14], [0.4, 4.18, 4.61], [5.25, 6.93, 13.07], [11.56, 12.79, 6.48], [9.87, 13.72, 10.87], [8.6, 7.38, 10.5], [0.65, 5.39, 0.19], [10.81, 13.17, 2.77], [4.1, 0.08, 13.9], [9.21, 10.89, 2.03], [2.63, 10.39, 9.87], [7.11, 13.73, 7.14], [13.79, 5.68, 10.5], [4.76, 1.99, 9.76], [5.07, 9.72, 11.23], [1.22, 3.21, 1.94], [12.91, 2.07, 9.46], [7.53, 11.14, 4.4], [1.42, 6.94, 4.29], [3.97, 2.72, 12.47], [2.86, 3.08, 5.81]], "Se": [[1.37, 2.78, 12.26], [4.45, 5.26, 1.99], [2.4, 8.62, 7.79], [5.78, 1.67, 6.09], [3.73, 12.0, 6.03], [6.63, 9.17, 7.39], [5.55, 10.96, 0.19], [10.3, 11.8, 13.36], [13.69, 8.29, 10.37], [11.09, 4.05, 0.24], [8.58, 11.54, 10.13], [10.26, 10.7, 7.5], [13.1, 0.99, 4.88], [6.24, 13.16, 3.12], [12.45, 10.52, 4.19], [9.53, 6.76, 7.96], [8.21, 4.51, 2.71], [9.37, 8.32, 4.65], [11.82, 6.03, 3.51], [12.38, 0.74, 13.19], [13.55, 11.64, 1.14], [13.94, 11.21, 7.77], [2.68, 10.99, 2.74], [5.66, 2.0, 1.54], [12.79, 7.62, 6.59], [11.6, 8.03, 0.18], [3.28, 12.78, 11.67], [9.49, 13.52, 4.99], [2.19, 0.1, 3.29], [1.69, 9.22, 13.44], [5.95, 9.05, 3.62], [7.79, 1.68, 12.44], [13.63, 11.69, 11.34], [8.23, 8.9, 12.9], [9.43, 1.0, 1.54], [11.35, 5.81, 11.38]]}}, "density": {"method": "The volume that VASP's r²SCAN+rVV10 gave after the learned potential's quench.", "known_error": "It was about 4% under the measured density in 32 chalcogenide glasses and films.", "g_per_cm3": 5.35}, "thermal_conductivity": {"method": "Calculated by the harmonic theory of Allen and Feldman, in r²SCAN+rVV10 without spin, by our plane-wave PAW DFT code. That relaxed the cell's atoms again at its volume, to 0.003 eV/Å, and found its force constants by perturbation theory, at 300 eV and Γ. They were interpolated to 4×4×4 wavevectors. The long-ranged forces of the Born charges are left out in this cell, where the filled and empty levels at that k-point, which may be a defect's, lie within 0.5 eV, and the levels there are smeared by 0.05 eV. A mode's diffusivity sums its couplings to the others by the heat flux, and we gave that sum's delta function a Gaussian's standard deviation of 0.37 meV, which is four spacings of the lower half of the modes. The modes have Bose–Einstein statistics, and the structure is frozen at every temperature. Anharmonicity, the long free paths of sound waves, any electrons' heat and a film's interfaces are left out.", "known_error": "It usually reads low, and it failed its check on changes. For about 35 chalcogenide glasses and films at room temperature, it gave a median of about 0.75 of the measured value, and 0.6 to 1.15 for eight in ten. Most bulk selenides read about 0.7, as did Ge₂Sb₂Te₅, the best-measured film, while one laboratory's films and two Te-rich glasses mostly read high. It followed the changes among bulk Ge–Ga–Se glasses, but among like tellurides it did worse than assuming none. Other temperatures are unchecked, and many such glasses soften or crystallise below 600 K.", "at_300_k_w_per_m_k": 0.179, "along_x_y_and_z_at_300_k_w_per_m_k": [0.171, 0.182, 0.184], "by_temperature_w_per_m_k": {"100 K": 0.164, "150 K": 0.173, "200 K": 0.176, "250 K": 0.178, "300 K": 0.179, "400 K": 0.18, "500 K": 0.18, "600 K": 0.181}}, "run_times": ["r²SCAN+rVV10 relaxation, perturbation theory and Allen–Feldman sums in our DFT code (100 atoms): 1,017 s on 16 vCPUs (AMD EPYC)."]}